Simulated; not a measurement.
{"series": "desorption of a group V dimer, as the reaction changes (crystal: Si; face: (001)-2×1; cover of the other sites: none; site: the two atoms of one dimer; strain: strained by +3.0% in its plane; top layers: one whole layer of the element that leaves)", "what_changes": "the reaction", "about": "These values are gathered from the members' own records, and the series may have further members that aren't given here. A pair of members is compared in the methods that have both. The methods disagree on it if two put it in opposite orders, each by more than any stated margin, and it's otherwise too close to tell if one is within that margin. Signs are counted likewise. A percentage is null where the mean size is within the margin. Agreement between methods doesn't show that they're right.", "quantities": [{"quantity": "the largest rise on the whole way from the reactants to the products, any desorption included, in eV", "methods_and_checks": ["Plane-wave PAW DFT on slabs in the DFT code, with no zero-point terms. A learned potential proposed the structures, r²SCAN+rVV10 converged them, and any other method is a single point on those. This sort of step hasn't been checked against measurements. Where 17 of our saddles' energies from the gas were set against experiments, mostly for small molecules on silicon and metals, r²SCAN+rVV10 was off by 0.38 eV on average (70% of their mean size), and too low in 16. On the same structures the error was 0.30 eV (55%) in rev-vdW-DF2, 0.28 eV (51%) in RPBE. RPBE has no dispersion term, so can put a state that dispersion binds, as it does a large adsorbed molecule, far too high. The methods' agreement is therefore also counted without it."], "members": [{"member": "2 As (top layer) → As₂(g) + a dimer vacancy, at the two atoms of one dimer (bare As and bare As)", "note": "No saddle was found. Its own record lists a doubt.", "r²SCAN+rVV10": 6.16, "HSE06-D3(BJ)": 6.55, "rev-vdW-DF2": 6.02, "RPBE": 5.26}, {"member": "2 Bi (top layer) → Bi₂(g) + a dimer vacancy, at the two atoms of one dimer (bare Bi and bare Bi)", "note": "No saddle was found. Its own record lists a doubt.", "r²SCAN+rVV10": 5.0, "HSE06-D3(BJ)": 5.85, "rev-vdW-DF2": 4.26, "RPBE": 3.07, "ωB97M-V": 5.72}, {"member": "2 P (top layer) → P₂(g) + a dimer vacancy, at the two atoms of one dimer (bare P and bare P)", "note": "No saddle was found. Its own record lists a doubt.", "r²SCAN+rVV10": 5.12, "HSE06-D3(BJ)": 5.33, "rev-vdW-DF2": 5.18, "RPBE": 4.46}, {"member": "2 Sb (top layer) → Sb₂(g) + a dimer vacancy, at the two atoms of one dimer (bare Sb and bare Sb)", "note": "No path was found."}], "agreement": {"margin": 0.03, "all methods but RPBE": {"on_each_member's_sign": {"agree": 3, "disagree": 0}, "on_each_pair's_order": {"agree": 2, "disagree": 1}}, "all methods": {"on_each_member's_sign": {"agree": 3, "disagree": 0}, "on_each_pair's_order": {"agree": 2, "disagree": 1}}, "HSE06-D3(BJ) against r²SCAN+rVV10": {"on_each_member's_sign": {"agree": 3, "disagree": 0}, "on_each_pair's_order": {"agree": 2, "disagree": 1}, "mean_difference": 0.483, "mean_absolute_difference_as_percent_of_the_mean_size": 8.9, "mean_absolute_difference_in_changes_between_members_as_percent_of_their_mean_size": 55.2}, "rev-vdW-DF2 against r²SCAN+rVV10": {"on_each_member's_sign": {"agree": 3, "disagree": 0}, "on_each_pair's_order": {"agree": 3, "disagree": 0}, "mean_difference": -0.273, "mean_absolute_difference_as_percent_of_the_mean_size": 5.8, "mean_absolute_difference_in_changes_between_members_as_percent_of_their_mean_size": 69.0}, "RPBE against r²SCAN+rVV10": {"on_each_member's_sign": {"agree": 3, "disagree": 0}, "on_each_pair's_order": {"agree": 3, "disagree": 0}, "mean_difference": -1.16, "mean_absolute_difference_as_percent_of_the_mean_size": 21.4, "mean_absolute_difference_in_changes_between_members_as_percent_of_their_mean_size": 109.5}}}, {"quantity": "the reaction energy, in eV", "methods_and_checks": ["Plane-wave PAW DFT on slabs in the DFT code, with no zero-point terms. A learned potential proposed the structures, r²SCAN+rVV10 converged them, and any other method is a single point on those. This sort of step hasn't been checked against measurements. Where 17 of our saddles' energies from the gas were set against experiments, mostly for small molecules on silicon and metals, r²SCAN+rVV10 was off by 0.38 eV on average (70% of their mean size), and too low in 16. On the same structures the error was 0.30 eV (55%) in rev-vdW-DF2, 0.28 eV (51%) in RPBE. RPBE has no dispersion term, so can put a state that dispersion binds, as it does a large adsorbed molecule, far too high. The methods' agreement is therefore also counted without it."], "members": [{"member": "2 As (top layer) → As₂(g) + a dimer vacancy, at the two atoms of one dimer (bare As and bare As)", "note": "Its own record lists a doubt.", "r²SCAN+rVV10": 6.16, "HSE06-D3(BJ)": 6.55, "rev-vdW-DF2": 6.02, "RPBE": 5.26}, {"member": "2 Bi (top layer) → Bi₂(g) + a dimer vacancy, at the two atoms of one dimer (bare Bi and bare Bi)", "note": "Its own record lists a doubt.", "r²SCAN+rVV10": 5.0, "HSE06-D3(BJ)": 5.85, "rev-vdW-DF2": 4.26, "RPBE": 3.07, "ωB97M-V": 5.72}, {"member": "2 P (top layer) → P₂(g) + a dimer vacancy, at the two atoms of one dimer (bare P and bare P)", "note": "Its own record lists a doubt.", "r²SCAN+rVV10": 5.12, "HSE06-D3(BJ)": 5.33, "rev-vdW-DF2": 5.18, "RPBE": 4.46}, {"member": "2 Sb (top layer) → Sb₂(g) + a dimer vacancy, at the two atoms of one dimer (bare Sb and bare Sb)", "note": "Its own record lists a doubt.", "r²SCAN+rVV10": 6.04, "HSE06-D3(BJ)": 6.66, "rev-vdW-DF2": 5.27, "RPBE": 4.23}], "agreement": {"margin": 0.03, "all methods but RPBE": {"on_each_member's_sign": {"agree": 4, "disagree": 0}, "on_each_pair's_order": {"agree": 4, "disagree": 2}}, "all methods": {"on_each_member's_sign": {"agree": 4, "disagree": 0}, "on_each_pair's_order": {"agree": 3, "disagree": 3}}, "HSE06-D3(BJ) against r²SCAN+rVV10": {"on_each_member's_sign": {"agree": 4, "disagree": 0}, "on_each_pair's_order": {"agree": 4, "disagree": 2}, "mean_difference": 0.517, "mean_absolute_difference_as_percent_of_the_mean_size": 9.3, "mean_absolute_difference_in_changes_between_members_as_percent_of_their_mean_size": 48.9}, "rev-vdW-DF2 against r²SCAN+rVV10": {"on_each_member's_sign": {"agree": 4, "disagree": 0}, "on_each_pair's_order": {"agree": 6, "disagree": 0}, "mean_difference": -0.398, "mean_absolute_difference_as_percent_of_the_mean_size": 7.7, "mean_absolute_difference_in_changes_between_members_as_percent_of_their_mean_size": 70.2}, "RPBE against r²SCAN+rVV10": {"on_each_member's_sign": {"agree": 4, "disagree": 0}, "on_each_pair's_order": {"agree": 5, "disagree": 1}, "mean_difference": -1.33, "mean_absolute_difference_as_percent_of_the_mean_size": 23.7, "mean_absolute_difference_in_changes_between_members_as_percent_of_their_mean_size": 107.3}}}]}